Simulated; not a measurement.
{"formula": "RbSbBrF3", "space_group": "P-1", "property": "infrared spectrum", "method": {"name": "r²SCAN, from the harmonic vibrations at Γ and the Born charges", "program": "dft", "known_error": "In our tests of r²SCAN on 200 measured infrared and Raman lines of 41 crystals, half of the frequencies were within 1.6% and nine in ten within 7%, soft ones worst, but no intensity was compared with a measurement."}, "notes": ["By symmetry, the optical modes are 18Ag, seen in Raman spectra alone; and 15Au, seen in infrared spectra alone.", "Only a few kinds of bond are examined in naming a mode's motion, so it may also stretch others.", "The lines are at their harmonic, transverse frequencies. Stability away from Γ wasn't calculated. Intensities are areas, averaged over directions and for a mole of the formula as it's written. A relative one has the largest as 100, and is null where symmetry forbids the line. Only the main shares of the kinetic energy are given.", "The values leave out spin–orbit coupling.", "The remaining notes are on the crystal's structure and ground state.", "The gap of a halide in r²SCAN is typically 25 to 35% too narrow, by our tests."], "caution": "Some of these results are doubtful; see the notes after them.", "values": {"infrared_active_lines": 15, "strongest_line_cm-1": 459, "its_intensity_km_per_mol": 357, "total_intensity_km_per_mol": 1367, "highest_polar_longitudinal_frequency_cm-1": 562, "lines": [{"frequency_cm-1": 39, "symmetry": "Ag", "relative_intensity": null, "raman_active": true, "kinetic_energy": "Sb 38%, Rb 29%, Br 17%"}, {"frequency_cm-1": 43, "symmetry": "Ag", "relative_intensity": null, "raman_active": true, "kinetic_energy": "Br 56%, Rb 19%, Sb 17%"}, {"frequency_cm-1": 51, "symmetry": "Ag", "relative_intensity": null, "raman_active": true, "kinetic_energy": "Br 42%, Sb 27%, F 17%"}, {"frequency_cm-1": 52, "symmetry": "Au", "relative_intensity": 4, "raman_active": false, "kinetic_energy": "Br 66%, Rb 21%"}, {"frequency_cm-1": 54, "symmetry": "Ag", "relative_intensity": null, "raman_active": true, "kinetic_energy": "Rb 45%, Br 25%, Sb 20%"}, {"frequency_cm-1": 62, "symmetry": "Au", "relative_intensity": 9, "raman_active": false, "kinetic_energy": "Rb 40%, Br 39%, F 18%"}, {"frequency_cm-1": 70, "symmetry": "Ag", "relative_intensity": null, "raman_active": true, "kinetic_energy": "Br 45%, Rb 27%, Sb 19%"}, {"frequency_cm-1": 74, "symmetry": "Ag", "relative_intensity": null, "raman_active": true, "kinetic_energy": "Rb 68%"}, {"frequency_cm-1": 82, "symmetry": "Au", "relative_intensity": 11, "raman_active": false, "kinetic_energy": "Rb 68%, Br 19%"}, {"frequency_cm-1": 84, "symmetry": "Au", "relative_intensity": 4, "raman_active": false, "kinetic_energy": "Rb 57%, Sb 22%, F 17%"}, {"frequency_cm-1": 86, "symmetry": "Ag", "relative_intensity": null, "raman_active": true, "kinetic_energy": "Rb 36%, Sb 29%, F 20%"}, {"frequency_cm-1": 91, "symmetry": "Au", "relative_intensity": 4, "raman_active": false, "kinetic_energy": "F 51%, Br 27%, Rb 19%"}, {"frequency_cm-1": 94, "symmetry": "Ag", "relative_intensity": null, "raman_active": true, "kinetic_energy": "Rb 45%, Br 30%"}, {"frequency_cm-1": 111, "symmetry": "Ag", "relative_intensity": null, "raman_active": true, "kinetic_energy": "Br 45%, Sb 32%, F 19%"}, {"frequency_cm-1": 111, "symmetry": "Au", "relative_intensity": 10, "raman_active": false, "kinetic_energy": "Br 41%, Sb 38%"}, {"frequency_cm-1": 129, "symmetry": "Ag", "relative_intensity": null, "raman_active": true, "kinetic_energy": "F 78%", "motion": "turns SbF₃ groups"}, {"frequency_cm-1": 132, "symmetry": "Au", "relative_intensity": 5, "raman_active": false, "kinetic_energy": "Sb 36%, F 32%, Br 28%"}, {"frequency_cm-1": 147, "symmetry": "Au", "relative_intensity": 18, "raman_active": false, "kinetic_energy": "F 78%", "motion": "turns SbF₃ groups"}, {"frequency_cm-1": 149, "symmetry": "Ag", "relative_intensity": null, "raman_active": true, "kinetic_energy": "F 81%", "motion": "turns SbF₃ groups"}, {"frequency_cm-1": 160, "symmetry": "Au", "relative_intensity": 0, "raman_active": false, "kinetic_energy": "F 97%", "motion": "turns SbF₃ groups"}, {"frequency_cm-1": 164, "symmetry": "Ag", "relative_intensity": null, "raman_active": true, "kinetic_energy": "F 91%", "motion": "turns SbF₃ groups"}, {"frequency_cm-1": 198, "symmetry": "Au", "relative_intensity": 20, "raman_active": false, "kinetic_energy": "F 87%", "motion": "bends SbF₃ groups"}, {"frequency_cm-1": 208, "symmetry": "Ag", "relative_intensity": null, "raman_active": true, "kinetic_energy": "F 88%", "motion": "bends SbF₃ groups"}, {"frequency_cm-1": 245, "symmetry": "Ag", "relative_intensity": null, "raman_active": true, "kinetic_energy": "F 93%", "motion": "bends SbF₃ groups"}, {"frequency_cm-1": 250, "symmetry": "Au", "relative_intensity": 7, "raman_active": false, "kinetic_energy": "F 94%", "motion": "bends SbF₃ groups"}, {"frequency_cm-1": 276, "symmetry": "Au", "relative_intensity": 22, "raman_active": false, "kinetic_energy": "F 87%", "motion": "bends SbF₃ groups"}, {"frequency_cm-1": 289, "symmetry": "Ag", "relative_intensity": null, "raman_active": true, "kinetic_energy": "F 88%", "motion": "bends SbF₃ groups"}, {"frequency_cm-1": 459, "symmetry": "Au", "relative_intensity": 100, "raman_active": false, "kinetic_energy": "F 91%", "motion": "stretches Sb–F antisymmetrically"}, {"frequency_cm-1": 473, "symmetry": "Ag", "relative_intensity": null, "raman_active": true, "kinetic_energy": "F 91%", "motion": "stretches Sb–F antisymmetrically"}, {"frequency_cm-1": 486, "symmetry": "Ag", "relative_intensity": null, "raman_active": true, "kinetic_energy": "F 88%", "motion": "stretches Sb–F antisymmetrically"}, {"frequency_cm-1": 492, "symmetry": "Au", "relative_intensity": 82, "raman_active": false, "kinetic_energy": "F 87%", "motion": "stretches Sb–F antisymmetrically"}, {"frequency_cm-1": 518, "symmetry": "Au", "relative_intensity": 86, "raman_active": false, "kinetic_energy": "F 87%", "motion": "stretches Sb–F"}, {"frequency_cm-1": 550, "symmetry": "Ag", "relative_intensity": null, "raman_active": true, "kinetic_energy": "F 85%", "motion": "stretches Sb–F symmetrically"}]}, "structure": {"cell": {"a": 4.494, "b": 7.7, "c": 8.97, "alpha": 110.45, "beta": 100.04, "gamma": 104.07}, "sites": [["Rb", "2i", 0.0148, 0.189, 0.3504], ["Sb", "2i", 0.314, 0.6608, 0.2078], ["Br", "2i", 0.437, 0.2675, 0.0714], ["F", "2i", 0.2209, 0.2584, 0.6988], ["F", "2i", 0.305, 0.6232, 0.415], ["F", "2i", 0.3962, 0.9446, 0.3189]], "relaxed_in": "r²SCAN", "starting_structure": "a measured one from the Crystallography Open Database"}, "ground_state": {"method": "r²SCAN", "program": "dft", "energy_above_hull_meV_per_atom": 0, "magnetic_order": "none"}, "notes_on_the_results": {"notes": ["The second strongest line, at 518 cm⁻¹, is 86% as strong as the strongest, so a small error could make them change places.", "The Born charges, as means over directions and each element's atoms, are 1.35 for Rb, 3.53 for Sb, −1.27 for Br and −1.20 for F. A line's dipole needn't follow from the mean Born charges, since their principal values run from −1.65 to −0.73 for Br and from −2.31 to −0.57 for F."]}, "run_times": {"this_property": ["r²SCAN DFPT Γ-point phonons, permittivity and Born charges with their ground state (12 atoms, 45 k-points, further k-points of its own for the field's response): 31 s on 16 vCPUs (AMD EPYC)."]}}